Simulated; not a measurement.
{"formula": "CaP4O11", "space_group": "Cmce", "property": "point defect", "of": {"defect": "interstitial Ca"}, "method": {"name": "r²SCAN supercell at one k-point, searched from several starting structures in PBEsol, relaxed in VASP, given its energies by single points in our DFT code, corrected for its size, and set against HSE06's band edges", "program": "VASP 6.6.1 for the supercells' structures, with our DFT code for their energies, our DFT code for the band edges and the permittivity, and pydefect 0.10.1 for the correction", "known_error": "This sort of defect wasn't checked systematically, but donors' levels deeper than 0.1 eV were 0.4 eV from measured ones on average, and anion vacancies' 0.6 eV; formation energies were 0.5 eV off for Schottky and Frenkel pairs, nearly all in halides, and a like calculation of neutral oxygen vacancies was 0.8 eV off. All those tests but the oxygen vacancies' had VASP's energies for the supercells, and not our DFT code's. The cells weren't relaxed again in our DFT code, which would usually change the energies only slightly. A capture's relaxation and emission peak are more sensitive to that."}, "notes": ["Charges from +2 to 0 were calculated, in a supercell of 128 atoms whose images lie 12.2 Å apart. There, at one mean-value k-point, away from Γ, VASP relaxed seven defect structures with PBEsol, and then, with r²SCAN, the best at each charge that the defect held. A relaxation stops, often at its first step in the second functional, once it is predicted to gain under 4 meV more in the first or 8 meV in the second, and that gain is counted. One that runs out of steps may have up to 50 meV left. The size correction (after Kumagai and Oba) uses a static permittivity of 3.9 to 5.7 by axis.", "Only its likeliest places were calculated, so a lower one may have been missed. Only the nearest neighbours are listed, so longer bonds may be left out. HSE06 often makes so wide a gap too narrow, by a few tenths of an eV or, in the widest, by over 2 eV, so levels may lie further from one edge or both than is given, and one just inside the true gap may be missed. The edges' error also passes into the formation energies of charged states, and of those with a shallow or localised carrier.", "The remaining notes are on the crystal's structure and ground state.", "The gap in r²SCAN is typically 20 to 30% too narrow, by our tests."], "caution": "Some of these results are doubtful; see the notes after them.", "values": {"host_band_gap_eV": 7.4, "stable_charges": [2, 0], "further_charges_may_be_stable": true, "transition_levels": [{"charges": "+2/0", "above_valence_band_eV": 4.04, "below_conduction_band_eV": 3.37}], "formation_energy_with_fermi_level_at_valence_band_top_eV": {"+2": -4.71, "+1": -0.48, "0": 3.35}, "formation_energy_with_fermi_level_in_mid_gap_eV": 2.69, "growth_for_these_energies": {"favours_the_defect": "most", "chemical_potentials_from_elements_at_0_K_eV": {"Ca": -6.26}, "in_equilibrium_with": ["elemental P", "solid CaP₂O₆"]}, "opposite_growth": {"chemical_potentials_from_elements_at_0_K_eV": {"Ca": -8.93}, "in_equilibrium_with": ["O₂ gas at 1000 K and 1 bar", "solid P₂O₅ from the Materials Project"], "adds_to_formation_energy_eV": 2.66}, "capture_of_a_carrier": {"charge_before": 0, "captures": "hole", "zero_phonon_line_eV": 3.84, "relaxation_energy_eV": 1.91, "mean_phonon_energy_meV": 62, "huang_rhys_factor": 31.0, "classical_barrier_to_nonradiative_capture_eV": 0.48, "emission_peak_if_radiative_eV": 1.92, "emission_width_at_300_K_eV": 0.89}}, "structure": {"cell": {"a": 12.715, "b": 12.182, "c": 12.708}, "sites": [["Ca", "8f", 0, 0.2335, 0.0281], ["P", "8d", 0.1792, 0, 0], ["P", "8f", 0, 0.094, 0.2876], ["P", "16g", 0.1736, 0.0619, 0.6622], ["O", "8e", 0.25, 0.3905, 0.25], ["O", "8f", 0, 0.1339, 0.3969], ["O", "8f", 0, 0.1667, 0.1958], ["O", "16g", 0.0979, 0.0096, 0.2697], ["O", "16g", 0.1251, 0.1047, 0.9788], ["O", "16g", 0.1266, 0.1502, 0.601], ["O", "16g", 0.2386, 0.0238, 0.403]], "relaxed_in": "r²SCAN", "starting_structure": "a calculated one from the Materials Project"}, "ground_state": {"method": "r²SCAN", "program": "our DFT code", "energy_above_hull_meV_per_atom": 0, "magnetic_order": "none"}, "notes_on_the_results": {"notes": ["Aligned by the mean electrostatic potential, HSE06's valence-band top lies 0.85 eV below r²SCAN's, and its conduction-band bottom 0.32 eV above r²SCAN's, whose gap is 6.23 eV with the supercell's settings. Unless it is said below, a deep level stays put while those edges move, so its depth changes by that edge's shift.", "The formation energies and levels are from single points in our DFT code with r²SCAN, at the same k-point, on the structures that VASP relaxed: the perfect cell's and the defect's at charges of +2, +1 and 0. The elements' energies are our DFT code's too, as the chemical potentials are. The structures, the spins, the orbitals that decide which states count and the relaxation that follows a capture are VASP's. So are r²SCAN's own gap and band edges above, and the energy by which the perfect crystal traps a carrier, which therefore compares only roughly with the energies here.", "The level (+2/0) takes more than one electron at once (negative U), and there the charge +1 lies 0.20 eV higher.", "At a charge of +2, it has 6 O at 2.31 to 2.52 Å. At a charge of 0, it has 6 O at 2.17 to 2.58 Å, and one P atom has moved 1.2 Å off its site.", "From its element at 0 K, whatever else that would form, it costs 6.27 eV less.", "At a charge of 0 the defect can capture a hole from the valence-band top, which frees 3.84 eV. The atoms then move, by 3.8 amu^½ Å in mass-weighted distance, and give 1.91 eV to phonons, so the emission peaks at 1.92 eV. Of that relaxation, 0.32 eV is the correction for the cell's size, mostly for the ions' polarisation beyond it. The motion and its forces are only those within the cell. By the forces that set off that motion, the phonons' mean energy is 62 meV, and so the Huang–Rhys factor is 31. That makes the band 0.81 eV wide at half its height in the cold, and 0.89 eV at 300 K. The two states' parabolas cross 0.48 eV up, which is the classical barrier to capture without light. Any error in HSE06's gap passes into these energies. This capture is at the level (+1/0), 3.84 eV above the valence-band top and 3.57 eV below the conduction-band bottom. That isn't among the levels above, since the state at a charge of +1 misses being stable by 0.20 eV where it comes nearest. In that state, with one unpaired electron and 84% of the atoms' spin on one P and two O, it has 6 O at 2.20 to 2.47 Å, and one P atom has moved 0.9 Å off its site. Stiff modes rule the phonons' mean energy, so the Huang–Rhys factor is a lower bound. The hole is taken from its band's edge, though by this method it first traps itself in this crystal, by 1.38 eV, which would lower the zero-phonon line by as much. In our tests in GaN, this method's emission peaks were 0.15 to 0.9 eV too low.", "No run was made at a negative charge, since the search stops where PBEsol shows no level of the defect's own for more electrons, so such a state isn't ruled out.", "O₂ is taken as no richer than at 1000 K and 1 bar, and all else is at 0 K. With the Fermi level less than 2.36 eV above the valence-band top its energy is below zero, so it would form until it had pushed the Fermi level back."]}, "run_times": {"this_property": ["Our DFT code, r²SCAN single point (64 atoms, 16 k-points): 17 s on 16 vCPUs (Intel Xeon).", "Our DFT code, HSE06 single point with band energies (64 atoms, 8 k-points, bands at 1 k-point): 4.5 min on 32 vCPUs (Intel Xeon).", "Our DFT code, r²SCAN single point with band energies (64 atoms, 32 k-points, bands at 4 k-points): 11 s on 16 vCPUs (AMD EPYC).", "Our DFT code, r²SCAN DFPT Γ-point phonons, permittivity and Born charges with their ground state (64 atoms, 16 k-points, further k-points of its own for the field's response): 9.6 min on 16 vCPUs (Intel Xeon).", "pydefect, finite-size charge corrections, 9 runs: 2 to 3 s each on 4 vCPUs (AMD EPYC), summing to 21 s.", "Our DFT code, r²SCAN single point, 4 runs (1 k-point): from 57 s (129 atoms) to 2.8 min (129 atoms, spin-polarised, charged cell) on 4 vCPUs (Intel Xeon), summing to 7.6 min.", "Its runs, timed or not, include those on the perfect crystal, and any on an element, but not those behind its hull of competing phases."]}}